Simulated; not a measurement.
{"formula": "NiRh2Ir8", "space_group": "C2/m", "property": "magnetic ground state among collinear orders", "method": {"name": "r²SCAN", "program": "dft", "known_error": "On metals of V to Ni other than oxides and halides in our tests, it told rightly whether a magnet has a net moment or is an antiferromagnet in 82 of 96, made strong magnets' net moments 14% too large on average, and gave moments to 13 of 22 that have no magnetic order. Its competing phases and elements may have used any of our builds. Put on one zero, their energies agreed within 0.13 meV per atom in nine of ten, but about one magnetic run in fifty ended in another state."}, "notes": ["The moments are spins alone, and a site's is that within a sphere whose radius is about 0.4 of its atom's shortest bond.", "A label such as Ir3 counts that element's sites, in the structure's order.", "The values with spin–orbit coupling rest on a further run, with no atom moved and the spins started along c. All the others leave it out.", "Plain r²SCAN's moments in the antiferromagnetic metals that we tested were about right where the measured ones are large, but 1 to 2 μB too high where those are about 2 μB or less. Plain r²SCAN also gives moments, small or large, to many metals that have no magnetic order."], "caution": "Some of these results are doubtful; see the notes after them.", "values": {"magnetic_order": "antiferromagnetic", "kind_of_order_is_decided_in_this_method": false, "net_moment_μB_per_formula_unit": 0.0, "site_moments_μB": {"Ni": [0.42, -0.42], "Ir3": [0.07, -0.07], "Ir4": [0.06, -0.06]}, "with_spin_orbit": {"sizes_of_spin_moments_μB": {"Ni": 0.1}}, "without_it_on_the_same_k_points": {"sizes_of_spin_moments_μB": {"Ni": 0.38}}, "list_of_orders": [{"order": "the ground state's order (spins opposed in none of the Ni–Ni pairs at 3.80 Å, all at 6.03 Å and all at 7.13 Å)", "energy_meV_per_magnetic_atom": -4.8}, {"order": "spins opposed in none of the Ni–Ni pairs at 3.80 Å, none at 6.03 Å and half at 7.13 Å", "energy_meV_per_magnetic_atom": -2.6}, {"order": "parallel spins (0.3 μB on Ni)", "energy_meV_per_magnetic_atom": -1.1}, {"order": "no moments", "energy_meV_per_magnetic_atom": 0}]}, "structure": {"cell": {"a": 13.743, "b": 3.805, "c": 6.03, "beta": 105.24}, "sites": [["Ni", "2a", 0, 0, 0], ["Rh", "4i", 0.2707, 0, 0.3599], ["Ir", "4i", 0.0901, 0, 0.4575], ["Ir", "4i", 0.1806, 0, 0.9055], ["Ir", "4i", 0.3647, 0, 0.82], ["Ir", "4i", 0.4556, 0, 0.2697]], "relaxed_in": "r²SCAN", "starting_structure": "a calculated one from the Alexandria database"}, "ground_state": {"method": "r²SCAN", "program": "dft", "energy_above_hull_meV_per_atom": 20}, "notes_on_the_results": {"notes": ["By their coarse meshes of k-points, the list's energies can be several meV off.", "The magnetic order is undecided, since the lowest states are too close to rank with confidence. One of them has a net moment of 0.5 μB per formula unit, and the values are for another. Spins are parallel out to 3.80 Å, and opposed in all of the Ni–Ni pairs at 6.03 Å and in all at 7.13 Å. Only some starts reach its moments, and DFT often gives such a metal moments that the real one lacks, so this one's may not be real.", "This is the lowest state found from nine collinear starts. The list's distances and energies, per Ni, are from rougher runs with fewer k-points, on the structure relaxed from parallel spins. With the two compared states relaxed and with the full k-points, this state lies 2.8 meV per Ni below the state without moments."]}}